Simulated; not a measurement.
{"molecule": "InMeI2", "what": "The cross section and rate for the ionisation of diiodo(methyl)indium by electrons, with its polarisability, in the gas", "formula": "CH3I2In", "ligands": {"Me": "methyl"}, "about": "Each species is calculated as one molecule in vacuum, in its lowest form found. Molecules are chosen to fill series, and some have never been made.", "series": ["The ions of MMeI2, in the gas", "The ions of InI2X, in the gas", "The ions of InMeX2, in the gas", "The ions of InMe₃₋ₙIₙ, in the gas", "The ions of InMeIₙ, in the gas"], "method": {"structure": "The lowest form found of the neutral, a singlet, from starts that the learned potential OrbMol-v2 proposed. It was relaxed in ωB97X-D3(BJ), in PySCF.", "cross_section": "The binary-encounter-Bethe (BEB) model of Kim and Rudd (Phys. Rev. A 50, 3954), a formula with no fitted constant, on the binding and kinetic energies of Hartree–Fock orbitals from PySCF 2.15.1. Those are in def2-TZVP. The level with the largest share (64%) of the orbital that ωB97X-D3(BJ)'s ion lacks is moved to ωB97M-V's vertical ionisation energy, as is any that lies above that, and the others keep Hartree–Fock's energies, which are often too deep. The rates depend strongly on those levels, so they're rougher than the peak. It's the total over all the ions that a collision gives, but leaves out excitation followed by autoionisation. Orbitals of like energies are listed together. Atoms beyond Ne have that basis uncontracted, and SBKJC core potentials, after Huo and Kim (Chem. Phys. Lett. 319, 576). Ionisation from those cores is left out.", "on_G₀W₀'s_levels": "The same sum, on ωB97X-D3(BJ)'s orbitals in that basis, with their binding energies from PySCF's G₀W₀ (density-fitted, by analytic continuation), and with no level moved. Each estimates a band of the photoelectron spectrum, without spin–orbit coupling, though beyond about 20 eV a real band often breaks up into satellites. Levels that DFT puts deeper than 40 eV only keep DFT's energies, and are marked so. A level's make-up is Löwdin's, in the free atoms' orbitals.", "dipole_and_polarisability": "ωB97M-V without its VV10 term, in PySCF, with all electrons in x2c-TZVPPall and diffuse functions. The polarisability is the electronic part alone, from the dipole in small static fields."}, "checks_against_measurements": ["On 13 measured peak cross sections of main-group molecules (etchants, CO2 and halides of Si, Ga, Ge and Sn), BEB on Hartree–Fock's levels is off by a mean of 1.54 Å² (20.6%), and it misses the limits that were set beforehand (20% in values, 50% in their differences, and 85% of those with the right sign). Its mean signed error is -9.8%, and its largest is 3.71 Å². Its differences between related molecules are 38% off, and 10 of the 11 that are clearly not zero have the right sign. On those 13, BEB on G₀W₀'s levels is off by 22.7%, and misses the limits too. On 7 more (alcohols, oxides of nitrogen and C2H2), which are too few to judge, the two are off by 12.5% and 20.6%, or 16.1% and 19.5% with a rough value for SiMe4.", "The rates, and the cross sections away from the peak, aren't checked.", "On 240 measured photoelectron bands up to 20 eV, of 50 small closed-shell molecules with no metal (matched in order), G₀W₀ is off by a mean of 0.24 eV (1.6%) and at most 1.0 eV, which passes the limit of 3% that was set beforehand. On 58 measured first bands of closed shells, many with heavy atoms, G₀W₀ is off by a mean of 0.15 eV (1.3%) and at most 0.5 eV, which passes the limit of 3% that was set beforehand. Radicals' aren't checked.", "On 16 measured polarisabilities (of hydrides, halides, three metallocenes and OsO4), ωB97M-V is off by a mean of 0.31 Å³ (3.6%), which passes the limit of 6% that was set beforehand, as do its trends. It had no case like this one, so this counts as unchecked."], "vertical_ionisation_energy_eV": {"ωB97M-V": 9.24, "PBE0-D3(BJ)": 8.97, "r²SCAN-D4": 8.85, "B2GP-PLYP-D3(BJ)": 9.18, "CCSD(T)": 9.24}, "Hartree–Fock_orbitals_[binding_eV,kinetic_eV,electrons]": [[9.9, 14.3, 2, "moved to the ionisation energy"], [10.0, 18.5, 2], [10.1, 13.4, 2], [10.5, 12.5, 2], [11.2, 16.1, 2], [11.5, 19.4, 2], [14.4, 18.6, 2], [15.7, 26.0, 4], [23.9, 14.3, 4], [25.6, 38.9, 2], [29.4, 119.4, 10], [98.7, 89.6, 6], [146.0, 59.7, 2], [305.8, 435.9, 2]], "BEB_cross_section_Å²": {"10 eV": 0.184, "12 eV": 1.85, "15 eV": 4.83, "20 eV": 9.05, "30 eV": 13.7, "50 eV": 16.8, "70 eV": 16.9, "100 eV": 15.8, "200 eV": 11.9, "500 eV": 6.83, "1000 eV": 4.12}, "its_peak": {"eV": 60, "Å²": 17.0}, "BEB_rate_coefficient_for_Maxwellian_electrons_m³_per_s": {"kT = 2 eV": {"value": 8.5e-16, "with_the_methods'_highest_and_lowest_ionisation_energies": [8.5e-16, 9.4e-16]}, "kT = 3 eV": {"value": 6.1e-15, "with_the_methods'_highest_and_lowest_ionisation_energies": [6.1e-15, 6.5e-15]}, "kT = 5 eV": {"value": 3.4e-14, "with_the_methods'_highest_and_lowest_ionisation_energies": [3.4e-14, 3.5e-14]}, "kT = 10 eV": {"value": 1.5e-13, "with_the_methods'_highest_and_lowest_ionisation_energies": [1.5e-13, 1.5e-13]}}, "on_G₀W₀'s_levels": {"G₀W₀_levels_[binding_eV,kinetic_eV,electrons,make-up]": [[9.5, 14.6, 2, "99% I 5p"], [9.6, 19.5, 2, "81% I 5p"], [9.7, 13.8, 2, "99% I 5p"], [10.1, 12.8, 2, "89% I 5p"], [10.7, 16.8, 2, "85% I 5p"], [10.9, 20.0, 2, "49% I 5p, 32% C 2p"], [13.8, 19.3, 2, "35% In 5s, 34% I 5p"], [14.7, 26.6, 4, "59% C 2p, 36% H 1s"], [20.5, 19.1, 2, "82% I 5s"], [21.1, 21.7, 2, "66% I 5s"], [22.3, 37.6, 2, "37% C 2s, 30% H 1s"], [25.4, 115.8, 10, "95% In 4d"], [86.3, 89.9, 6, "100% In 4p", "DFT's"], [129.5, 60.5, 2, "99% In 4s", "DFT's"], [280.0, 435.5, 2, "99% C 1s", "DFT's"]], "BEB_cross_section_Å²": {"10 eV": 0.225, "12 eV": 2.22, "15 eV": 5.4, "20 eV": 9.86, "30 eV": 15.1, "50 eV": 18.3, "70 eV": 18.3, "100 eV": 17.0, "200 eV": 12.9, "500 eV": 7.38, "1000 eV": 4.44}, "its_peak": {"eV": 59, "Å²": 18.5}, "BEB_rate_coefficient_for_Maxwellian_electrons_m³_per_s": {"kT = 2 eV": 9.8e-16, "kT = 3 eV": 6.9e-15, "kT = 5 eV": 3.8e-14, "kT = 10 eV": 1.6e-13}, "agreement": "Its first level, at 9.53 eV, is within 1% of ωB97M-V's vertical ionisation energy without its spin–orbit shift. Its peak is 8% above that on Hartree–Fock's levels, and its rate at kT = 3 eV is 13% above theirs."}, "in_ωB97M-V": {"dipole_moment_D": 2.61, "mean_polarisability_Å³": 18.4}, "atoms_in_ωB97X-D3(BJ)_Å": "In 0.000 0.000 0.000; C 1.563 -1.375 -0.431; H 2.507 -0.845 -0.550; H 1.324 -1.921 -1.344; H 1.645 -2.087 0.391; I -2.530 -0.661 -0.065; I 0.420 2.492 0.671", "run_times": ["ωB97X-D3(BJ) relaxations of a neutral species, with its vibrations, and its single points in four functionals and with spin–orbit coupling, and its ions at that structure, its Hartree–Fock orbitals and its dipole in small fields, in PySCF (7 atoms): 544 s on 8 vCPUs (AMD EPYC).", "ωB97X-D3(BJ) single points of a neutral and its cation, with the neutral's Hartree–Fock orbitals and G0W0 levels, in PySCF (7 atoms): 84 s on 8 vCPUs (Intel Xeon)."]}